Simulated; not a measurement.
{"formula": "NiRh9Ir2", "space_group": "P4/mmm", "property": "plasma frequency and Fermi velocity", "method": {"name": "r²SCAN", "program": "The DFT code and BoltzTraP2 26.3.1", "known_error": "In our tests on 28 metals, its plasma frequencies missed the measured ones by 13% in the median and were mostly too high, most of all in the magnets Fe and FeSn, at 1.7 and 2.6 times the measured."}, "notes": ["BoltzTraP2 interpolated the bands from 7776 irreducible k-points. The sums over the Fermi surface are at 300 K, without spin–orbit coupling. The plasma frequency is Drude's, unscreened. All electrons are taken to have one mean free path λ, which isn't calculated. Correlations that make electrons heavier are left out.", "These are the figures of the magnetic order that is given, and can change much with that order.", "The remaining notes are on the crystal's structure and ground state.", "r²SCAN can give a metal moments that are too large, or that the real one lacks, and can choose the wrong order."], "caution": "The crystal's structure or ground state is in some doubt; see the notes after the results.", "structure": {"cell": {"a": 3.791, "c": 11.348}, "sites": [["Ni", "1a", 0, 0, 0], ["Rh", "1c", 0.5, 0.5, 0], ["Rh", "2e", 0, 0.5, 0.5], ["Rh", "2h", 0.5, 0.5, 0.3332], ["Rh", "4i", 0, 0.5, 0.1638], ["Ir", "2g", 0, 0, 0.3291]], "relaxed_in": "r²SCAN", "starting_structure": "a calculated one from the Alexandria database"}, "values": {"plasma_frequency_eV": 5.84, "rms_fermi_velocity_1e5_m_per_s": 4.02, "resistivity_times_mean_free_path_1e-16_ohm_m2": 6.42, "lowest_plasma_frequency_eV": 4.0, "highest_plasma_frequency_eV": 6.57, "resistivity_times_mean_free_path_along_best_axis_1e-16_ohm_m2": 5.27, "resistivity_times_mean_free_path_along_worst_axis_1e-16_ohm_m2": 11.4}, "ground_state": {"method": "r²SCAN", "program": "dft", "energy_above_hull_meV_per_atom": 19, "magnetic_order": "antiferromagnetic", "kind_of_order_is_decided_in_this_method": false}, "notes_on_the_results": {"notes": ["The plasma frequency is 6.57 eV in the ab plane and 4.00 along c, with a root mean square of 5.84. On their own k-mesh, these sums have 1.10 states per eV and atom at the Fermi level.", "The resistivity times λ is 5.27 × 10⁻¹⁶ Ω m² in the ab plane and 11.4 along c, with a harmonic mean of 6.42.", "The remaining notes are on the crystal's structure and ground state.", "The magnetic order is undecided, since the lowest states are too close to rank with confidence."]}, "run_times": {"this_property": ["r²SCAN single point with band energies, 78 runs (24 atoms, 324 k-points, spin-polarised): from 49 s (bands at 42 k-points) to 6.0 min (bands at 188 k-points) on 16 vCPUs, summing to 2.5 h.", "BoltzTraP2, band interpolation and Boltzmann transport, 6 runs (24 atoms): from 8 s (64 bands, 77 irreducible k-points) to 1.7 min (64 bands, 2,825 irreducible k-points) on 4 vCPUs (Intel Xeon), summing to 2.9 min.", "BoltzTraP2, band interpolation and Boltzmann transport (24 atoms, 64 bands, 7,776 irreducible k-points): 7.3 min on 32 vCPUs (AMD EPYC).", "Together these used 44 vCPU-hours."]}}